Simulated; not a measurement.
{"formula": "Sm2Ti2O5S2", "space_group": "I4/mmm", "property": "point defect", "of": {"defect": "F on S's site"}, "method": {"name": "HSE06 supercell at one k-point, with the atoms held where r²SCAN left them after a search in PBEsol, and corrected for its size", "program": "VASP 6.6.1, with our DFT code for the band gap and the permittivities, and pydefect 0.10.1 for the correction"}, "notes": ["Charges from +1 to −1 were calculated, in a supercell of 99 atoms whose images lie 11.4 Å apart. There, at one mean-value k-point, away from Γ, VASP relaxed ten defect structures with PBEsol, and then, with r²SCAN, the best at each charge that the defect held. A relaxation stops, often at its first step in the second functional, once it is predicted to gain under 4 meV more in the first or 8 meV in the second, and that gain is counted. One that runs out of steps may have up to 50 meV left. The size correction (after Kumagai and Oba) uses a static permittivity of 24 to 59 by axis.", "Only the nearest neighbours are listed, so longer bonds may be left out.", "The remaining notes are on the crystal's structure and ground state.", "Sm is calculated as trivalent, with its 4f electrons held in the core, so their moment and levels are left out. Its PAW file is pslibrary's, regenerated with an added f projector that was set by agreement with VASP.", "Sm's empty 4f level may really lie below the conduction band, and narrow the gap.", "The gap in r²SCAN is typically 20 to 30% too narrow, by our tests."], "caution": "Some of these results are doubtful; see the notes after them.", "structure": {"cell": {"a": 3.816, "c": 23.136}, "sites": [["Sm", "4e", 0, 0, 0.3344], ["Ti", "4e", 0, 0, 0.0776], ["O", "2a", 0, 0, 0], ["O", "8g", 0, 0.5, 0.0972], ["S", "4e", 0, 0, 0.2038]], "relaxed_in": "r²SCAN", "starting_structure": "a measured one from the Crystallography Open Database"}, "values": {"host_band_gap_eV": 1.98, "stable_charges": [1, 0], "transition_levels": [{"charges": "+1/0", "above_valence_band_eV": null, "below_conduction_band_eV": null}]}, "ground_state": {"method": "r²SCAN", "program": "our DFT code", "energy_above_hull_meV_per_atom": 0, "magnetic_order_without_4f_moments": "none"}, "notes_on_the_results": {"notes": ["VASP then ran HSE06 on two of the defect's structures and on the perfect cell, with the atoms held. Those are the states that were stable in r²SCAN or might become so, and the hybrid hasn't tested any other charge. The valence-band top is the perfect cell's highest level, moved by r²SCAN's step from its k-point to the true top, and the gap of 2.0 eV is HSE06's by our DFT code. The 4f electrons of Sm are held in the core, so any band edge, level or trapping that they would bring is left out.", "A carrier is widely spread in the hybrid. In so small a cell its exchange with itself and the size correction then make its level too deep, so that isn't settled.", "As the Fermi level rises through the gap, the defect's charge goes from +1 to 0. (+1/0) isn't settled, and came out 1.90 eV above the valence-band top and 0.07 eV below the conduction-band bottom. No negative state was found to be stable in the gap.", "Counting from the valence-band top, the study from r²SCAN's energies, in the same gap, has (+1/0) shallow, under 0.01 eV from the conduction-band bottom by a hydrogen-like model.", "At a charge of +1, it has 1 Ti at 2.49 Å, 4 Sm at 2.71 Å and 4 O at 2.72 Å, where S had 5 Sm at 2.84 to 3.02 Å, 1 Ti at 2.92 Å, 4 O at 3.12 Å and 4 S at 3.44 Å (of which 1 Sm is now 3.60 Å away and 4 S are now 3.65 Å away), and lies 0.5 Å off the site. At a charge of 0, with one unpaired electron, it has 1 Ti at 2.48 Å, 4 Sm at 2.72 Å and 4 O at 2.72 Å, where S had 5 Sm at 2.84 to 3.02 Å, 1 Ti at 2.92 Å, 4 O at 3.12 Å and 4 S at 3.44 Å (of which 1 Sm is now 3.62 Å away and 4 S are now 3.67 Å away), and lies 0.5 Å off the site.", "At a charge of 0 a carrier has a wide orbital, which in so small a cell gains up to 0.09 eV too much by exchange with itself, so it may be bound that much less.", "At a charge of −1 the extra electrons spread widely from each of the search's usual starting structures that settled in PBEsol, whose conduction band lies too low. So four distorted starting structures were relaxed again at a k-point where that band lies 0.45 eV higher. None gave a settled structure with those electrons localised in the gap. A DX centre isn't ruled out."], "on_the_method": {"known_error": "Twenty donors' levels were 0.13 eV from measured ones on average, but the eight deeper than 0.1 eV were 0.3 off and the worst 1.2."}}, "run_times": {"this_property": ["Our DFT code, r²SCAN single point (11 atoms, 49 k-points): 6 s on 4 vCPUs (AMD EPYC).", "Our DFT code, HSE06 single point with band energies (11 atoms, 147 k-points, bands at 1 k-point): 1.9 min on 16 vCPUs (AMD EPYC).", "Our DFT code, r²SCAN single point with band energies (11 atoms, 144 k-points, bands at 4 k-points): 11 s on 4 vCPUs (AMD EPYC).", "Our DFT code, r²SCAN DFPT Γ-point phonons, permittivity and Born charges with their ground state (11 atoms, 128 k-points, 512-point k-mesh for the field's response in a reduced basis, 1,536-point k-mesh for the sum of the electric susceptibility): 7.8 min on 16 vCPUs (AMD EPYC).", "pydefect, finite-size charge corrections, 11 runs: 2 to 3 s each on 4 vCPUs (Intel Xeon), summing to 23 s.", "Its runs, timed or not, include those on the perfect crystal, and the semilocal search for the defect's structures."]}}